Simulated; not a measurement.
{"subject": "GaP with Sc on 3.12% of the Ga sites (7.7×10²⁰ cm⁻³)", "series": ["Dopants on 3.12% of the Ga sites of GaP (7.7×10²⁰ cm⁻³)", "Sc on Ga in GaP"], "host": {"name": "GaP", "space_group": "F-43m", "conventional_vectors_ang": {"a": [5.452, 0.0, 0.0], "b": [0.0, 5.452, 0.0], "c": [0.0, 0.0, 5.452]}, "about": "Its lattice was relaxed beforehand in our DFT code, with r²SCAN.", "conduction_edge_at": "0.86 of the way from Γ to X", "valence_edge_at": "Γ"}, "cell": {"about": "One neutral dopant in a periodic cell with the undoped lattice, so the dopants form an ordered array, all of them substitutional, with no pairs, clusters or compensating defects. It doesn't show whether so much can be dissolved, or how much of it would be active in a real sample. In particular, one neutral dopant can't form a negative DX centre by taking another's electron.", "formula": "Ga31P32Sc", "nearest_dopants_apart_ang": 10.9, "vectors_ang": [[10.904, 0.0, 0.0], [0.0, 10.904, 0.0], [0.0, 0.0, 10.904]]}, "structure": {"method": "r²SCAN in VASP 6.6.1 (our patched build), on a k-mesh of 3×3×3, through Γ, with our own optimiser. PBEsol first relaxed 6 starts with no symmetry in a cell of 64 atoms: the dopant on its site, with its neighbours moved out or in, with a bond broken in either of two ways, and shaken. r²SCAN then relaxed the lowest few there, each with the symmetry that it nearly had, and the best once more with no symmetry and a bond stretched. A form with less symmetry is taken only if it's lower by about 0.03 eV. In r²SCAN, a dopant whose valence differs from the replaced atom's began with a moment, and unless one is given lost it, or was lower without it. A hybrid's own relaxation, which wasn't run, might trap a carrier that this leaves free.", "site": "Ga site, beside 4 P", "point_group": "-43m", "keeps_the_site's_symmetry": true, "dopant's_move_ang": 0.0, "bonds_ang": ["P 2.509", "P 2.509", "P 2.509", "P 2.509"], "the_replaced_atom's_bonds_ang": ["P 2.361", "P 2.361", "P 2.361", "P 2.361"], "atoms_near_the_dopant_ang": ["Sc 0.000 0.000 0.000", "P -1.448 -1.448 1.448", "P -1.448 1.448 -1.448", "P 1.448 -1.448 -1.448", "P 1.448 1.448 1.448", "Ga 0.002 2.755 2.755", "Ga -0.002 2.755 -2.755", "Ga -0.002 -2.755 2.755", "Ga 0.002 -2.755 -2.755", "Ga 2.755 0.002 2.755", "Ga 2.755 -0.002 -2.755", "Ga 2.755 2.755 0.002", "Ga 2.755 -2.755 -0.002", "Ga -2.755 -0.002 2.755", "Ga -2.755 0.002 -2.755", "Ga -2.755 2.755 -0.002", "Ga -2.755 -2.755 0.002"]}, "lattice_strain": {"method": "r²SCAN in VASP 6.6.1 (our patched build): the doped cell's stress, less the undoped cell's and corrected for the plane waves' cutoff and the forces left on its atoms, over the host's stiffness. This is the strain that would free the cell, to first order, averaged over the dopant's orientations. It includes the free carriers' own effect. The bands below are at the undoped lattice, and the gap's further change is the undoped host's under this strain, in r²SCAN.", "known_error": "Against measured lattices, for 17 dopants in Si, Ge, diamond, GaAs, GaSb and two oxides, the median error in the strain over the dopants' density was 0.25 Å³, or 9%, with every sign right, which passed our check. In those oxides, Nb's in SrTiO₃ was 1% too large, and Sn's in In₂O₃ 37% too small. It has no layered host.", "mean_linear_strain_percent": 0.313, "linear_strain_over_the_dopants'_density_ang3": 4.05, "gap's_further_change_eV": 0.016}, "bands": {"method": "Each method is a self-consistent run in VASP 6.6.1 (our patched build) on the structure above, with a Gaussian smearing of 0.08 eV and no spin–orbit coupling. Our own script unfolds its orbitals by projecting them on the host's Bloch states. A doped cell's band edge is where most of the weight of the host's edge state has gone, so the dopant's own states may lie in the gap beyond it. Where the dopant splits degenerate states, an edge or valley is the mean of those that fold onto one k-point of the cell. Changes are from the same cell with no dopant, and an edge's own shift is against the mean potential at the cores of the host's atoms beyond the dopant's neighbours. A share on an atom is that of the weight within all the atoms' spheres. Carriers count as free where over half of their orbital (or 35%, if that gives a whole number of them) lies on the host's few states nearest the edge, or nearly all on its nearest dozen, and the edge itself holds some. Two filled orbitals that share one such state evenly count as one. The plane waves reach 430 eV, with the PAW files Ga_d_GW, P_GW and Sc_sv. Levels are from the doped cell's valence edge, and their ranges are over the k-points that were run. The dopant's own are the states with over a quarter of their weight on it, within the energies that were looked at.", "known_error": "For 11 isovalent dopants in tetrahedral hosts and In₂O₃, HSE06's change of gap, with the lattice free, always had the measured sign, and a median error of 0.02 eV, or 18% (15 to 34% in the meta-GGAs). It missed our check on the differences between one host's dopants. In our tests on F in ZnO and Al in Si, a cutoff of 620 eV with finer grids moved the meta-GGAs' change of gap, Fermi level and mass by at most 1%. For Al in 54 atoms of Si, a finer k-mesh moved HSE06's by 3%, 1% and under 1%. The array's shape matters. For 147 dopants in two shapes of cell, scaled to one concentration, r²SCAN's change of gap differed by a median of 0.012 eV (28% of it), and for one in ten by over 0.04 eV, or more than its own size. ", "HSE06, a screened hybrid": {"k_mesh": "2×2×2, shifted off Γ", "spin": "It was run without spin.", "outcome": "It gives no free carriers.", "undoped_gap_eV": 2.262, "gap_change_eV": -0.027, "conduction_edge": {"shift_eV": -0.094, "weight_kept_percent": 85, "on_the_dopant_percent": 18.0}, "valence_edge": {"shift_eV": -0.067, "weight_kept_percent": 97, "on_the_dopant_percent": 2.9}, "gap_between_the_cell's_filled_and_empty_bands_at_the_k_points_run_eV": 2.236, "next_valleys": [{"band": "conduction", "at": "L", "from_the_edge_when_undoped_eV": 0.24, "change_eV": 0.075}, {"band": "conduction", "at": "Γ", "from_the_edge_when_undoped_eV": 0.508, "change_eV": null}], "conduction_band_at_the_level_that_one_electron_for_each_dopant_would_reach": {"slope_over_the_undoped_band's": 0.9, "at_each_pair_of_k_points": [1.23, 0.82, 0.83, 0.84], "with_only_the_seven_nearest_put_down_to_the_array": 0.86, "with_the_array's_own_slowing": 0.73, "weight_kept_percent": 67, "on_the_dopant_percent": 26.0, "mostly_in_its_shell": "d", "on_the_replaced_atom_when_undoped_percent": 1.9}, "dopant's_own_levels": [{"shell": "d", "lies": "in the conduction band", "filled_percent": 0, "on_the_dopant_percent": 32}, {"shell": "d", "lies": "in the conduction band", "filled_percent": 0, "on_the_dopant_percent": 47}, {"shell": "d", "lies": "in the conduction band", "filled_percent": 0, "on_the_dopant_percent": 26}], "energies_looked_at_eV": [-1.2, 4.1]}, "r²SCAN, a meta-GGA": {"k_mesh": "6×6×6, shifted off Γ", "spin": "It was run without spin.", "outcome": "It gives no free carriers.", "undoped_gap_eV": 1.85, "gap_change_eV": -0.062, "conduction_edge": {"shift_eV": -0.129, "weight_kept_percent": 71, "on_the_dopant_percent": 29.0, "split_between": [{"shift_eV": -0.129, "weight_percent": 71}, {"shift_eV": 0.14, "weight_percent": 13}]}, "valence_edge": {"shift_eV": -0.067, "weight_kept_percent": 97, "on_the_dopant_percent": 3.4}, "gap_between_the_cell's_filled_and_empty_bands_at_the_k_points_run_eV": 1.787, "next_valleys": [{"band": "conduction", "at": "L", "from_the_edge_when_undoped_eV": 0.184, "change_eV": 0.117}, {"band": "conduction", "at": "Γ", "from_the_edge_when_undoped_eV": 0.486, "change_eV": null}], "dopant's_own_levels": [{"shell": "d", "lies": "in the conduction band", "mean_eV": 2.31, "range_eV": [1.84, 3.25], "filled_percent": 0, "on_the_dopant_percent": 43}], "energies_looked_at_eV": [-1.2, 3.0]}, "TASK, a meta-GGA made for band gaps": {"k_mesh": "6×6×6, shifted off Γ", "spin": "It was run without spin.", "outcome": "It gives no free carriers.", "undoped_gap_eV": 2.371, "gap_change_eV": -0.11, "conduction_edge": {"shift_eV": -0.175, "weight_kept_percent": 58, "on_the_dopant_percent": 36.0, "split_between": [{"shift_eV": -0.175, "weight_percent": 57}, {"shift_eV": 0.117, "weight_percent": 22}, {"shift_eV": 0.282, "weight_percent": 7}]}, "valence_edge": {"shift_eV": -0.065, "weight_kept_percent": 97, "on_the_dopant_percent": 3.1}, "gap_between_the_cell's_filled_and_empty_bands_at_the_k_points_run_eV": 2.251, "next_valleys": [{"band": "conduction", "at": "L", "from_the_edge_when_undoped_eV": 0.232, "change_eV": 0.16}, {"band": "conduction", "at": "Γ", "from_the_edge_when_undoped_eV": 0.797, "change_eV": 0.084}], "dopant's_own_levels": [{"shell": "d", "lies": "in the conduction band", "mean_eV": 2.76, "range_eV": [2.29, 3.42], "filled_percent": 0, "on_the_dopant_percent": 46}], "energies_looked_at_eV": [-1.0, 3.5]}, "LAK, a meta-GGA made for gaps and bonding": {"k_mesh": "6×6×6, shifted off Γ", "spin": "It was run without spin.", "outcome": "It gives no free carriers.", "undoped_gap_eV": 2.245, "gap_change_eV": -0.115, "conduction_edge": {"shift_eV": -0.18, "weight_kept_percent": 59, "on_the_dopant_percent": 39.0, "split_between": [{"shift_eV": -0.18, "weight_percent": 59}, {"shift_eV": 0.081, "weight_percent": 21}, {"shift_eV": 0.451, "weight_percent": 9}]}, "valence_edge": {"shift_eV": -0.065, "weight_kept_percent": 97, "on_the_dopant_percent": 3.2}, "gap_between_the_cell's_filled_and_empty_bands_at_the_k_points_run_eV": 2.13, "next_valleys": [{"band": "conduction", "at": "L", "from_the_edge_when_undoped_eV": 0.23, "change_eV": 0.161}, {"band": "conduction", "at": "Γ", "from_the_edge_when_undoped_eV": 0.665, "change_eV": 0.155}], "dopant's_own_levels": [{"shell": "d", "lies": "in the conduction band", "mean_eV": 2.58, "range_eV": [2.16, 3.57], "filled_percent": 0, "on_the_dopant_percent": 49}], "energies_looked_at_eV": [-1.2, 3.3]}}, "run_times": ["PBEsol relaxation of a doped cell in VASP, 6 runs (64 atoms): 171 to 347 s each on 8 vCPUs (AMD EPYC).", "r²SCAN relaxation of a doped cell in VASP, 2 runs (64 atoms): 470 to 2,863 s each on 32 vCPUs (AMD EPYC).", "r²SCAN stress of the doped cell in VASP (64 atoms): 1,006 s on 32 vCPUs (Intel Xeon).", "r²SCAN stress of the undoped cell in VASP (64 atoms): 1,033 s on 32 vCPUs (Intel Xeon).", "r²SCAN bands of the doped cell in VASP (64 atoms): 972 s on 32 vCPUs (AMD EPYC).", "r²SCAN bands of the undoped cell in VASP (64 atoms): 984 s on 32 vCPUs (AMD EPYC).", "TASK bands of the doped cell in VASP (64 atoms): 2,877 s on 32 vCPUs (Intel Xeon).", "TASK bands of the undoped cell in VASP (64 atoms): 3,994 s on 32 vCPUs (AMD EPYC).", "LAK bands of the doped cell in VASP (64 atoms): 946 s on 32 vCPUs (AMD EPYC).", "LAK bands of the undoped cell in VASP (64 atoms): 972 s on 32 vCPUs (AMD EPYC).", "HSE06 bands of the doped cell in VASP (64 atoms): 6,157 s on 32 vCPUs (AMD EPYC).", "HSE06 bands of the undoped cell in VASP (64 atoms): 5,835 s on 32 vCPUs (AMD EPYC)."]}